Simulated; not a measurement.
{"material": "A free film of monoclinic (P2₁/c) ZrO2 with (-111) faces, 3 layers of cations thick, at its crystal's own lattice, with 4 × (H2O taken up) on each face of the cell", "series": ["A free film of monoclinic (P2₁/c) ZrO2 with (-111) faces, 3 layers of cations thick, at its crystal's own lattice, with both faces ended alike. What changes is the ending.", "A free film of monoclinic (P2₁/c) ZrO2 with (-111) faces, at its crystal's own lattice, with 4 × (H2O taken up) on each face of the cell. What changes is the thickness.", "A free film of a compound in the phase monoclinic (P2₁/c) with (-111) faces, 3 layers of cations thick, at its crystal's own lattice, with 4 × (H2O taken up) on each face of the cell. What changes is the compound.", "A free film of ZrO2 with faces that come from the fluorite cube's {111}, 3 layers of cations thick, at its crystal's own lattice, with 4 × (H2O taken up) on each face of the cell. What changes is the phase and its face."], "method": "Plane-wave PAW DFT in VASP 6.6.1, with static nuclei and a 600 eV cutoff, on a neutral periodic film of Zr12O32H16 with 14 Å of vacuum and a dipole correction. It was cut from the crystal's r²SCAN+rVV10 structure (indexed on a cell of 5.130, 5.234 and 5.291 Å at 90.0°, 99.1° and 90.0°), with a face of 6.760 × 7.328 Å at 63.6°. Energies are on a 1×2 k-mesh that is shifted off Γ. Levels are on a 2×2 one with Γ, which can miss a band's edge, and so are HSE06's energies, as differences from r²SCAN+rVV10's. One-shot HSE06 is HSE06's energy and levels on r²SCAN+rVV10's orbitals, without self-consistency. There is no vibrational energy, substrate or electrode. The learned potential PET-MAD, with an electrostatic term of ours, relaxed 723 arrangements of a face on 1 cut of the crystal, with the inside held, and then 48 whole films. It also relaxed 4 starts made from the forms that like films take at another thickness or strain, in a smaller cell or in a like compound. This film comes from such a start. With steps from PET-MAD, r²SCAN+rVV10 relaxed 7 structures, and this is the lowest that keeps the phase. The others ended +0.00, +0.01, +0.04, +0.06, +0.09 and +0.13 eV from it. No larger cell was searched, and no other phase unless this film or a like one fell into it. Every atom was free, with no symmetry. The other functionals' values are single points on that structure and on its crystal's. By our own marks, a film keeps its phase if at most a twentieth of its middle layers' bonds break, as few are new, and as vectors they lie within 0.42 Å of the crystal's on average. A bond that moves by over 1.2 Å counts as broken.", "known_errors": ["r²SCAN+rVV10's adsorption energies of water, with no vibrations, against 10 heats measured on oxides' powders: 39% off on average (our mark is 25%), and 10 are too large in size; the changes between them are 59% off (mark 50%), and 26 of 33 go the right way. This missed our marks.", "r²SCAN+rVV10's adsorption energies of water and ammonia, with no vibrations, against 6 from thermal desorption off single faces of TiO2 and MgO: 24% off on average (our mark is 25%), and 5 are too large in size; the changes between them are 40% off (mark 50%), and 6 of 6 go the right way. This met our marks.", "r²SCAN+rVV10's surface energies with water, against 7 measured on powders: 62% off on average (our mark is 25%), and 0 are too large in size; the changes between them are 92% off (mark 50%), and 13 of 17 go the right way. This missed our marks.", "The crystals' ionisation energies in HSE06, one-shot or self-consistent, against 9 from photoemission on oxides and GaN: 7% off on average (our mark is 10%), and 3 are too large in size; the changes between them are 71% off (mark 50%), and 24 of 27 go the right way. This missed our marks.", "A search with twice the effort, from another seed, found a lower form, by over 0.02 J/m², in 3 of 34 films with an ending or moved ions that keep their phase. The largest gain was 0.09 J/m², or 8% of their mean surface energy.", "The records give the forms so found, but a film with no such start may have missed as much.", "With hydrogen on the faces, the levels depend on which of several nearly tied arrangements is lowest. In 33 of our first 94 watered films with several forms, those within 0.1 eV of each other differed by over 0.5 eV in the vacuum's step, and by up to 1.9 eV, or 30% of an ionisation energy.", "In PBEsol, Quantum ESPRESSO's energies for each area differ from VASP's by 1.1% on average, in 82 of our bare films.", "On average over the 319 of our bare ZrO2 films that had both, one-shot HSE06 differs from self-consistent HSE06 by 0.2% in the energy for each area, +0.05 eV (+0.6%) in the ionisation energy and +0.12 eV (+2.4%) in the gap."], "doubts": ["Some of these results are doubtful; see the notes after them."], "thickness_at_the_crystal's_density_nm": 0.95, "r²SCAN+rVV10_phase": "Of the 50 bonds that its middle has as cut, it has broken 0, and it has made 0 new. As vectors they lie 0.05 Å from the crystal's. The coordination there is 6.8. So it keeps its phase.", "energies": {"about": "The film's energy over that of its crystal and the gases, for the area of its two faces, so it's their mean. The cell takes up 8 H2O, as free molecules at 0 K.", "surface_energy_J_per_m2": {"r²SCAN+rVV10": -0.396, "r²SCAN": -0.417, "PBEsol": -0.498, "LDA": -0.807, "one-shot HSE06": -0.293, "HSE06": -0.302}, "the_compound's_usual_phase": "monoclinic (P2₁/c)", "the_film's_energy_over_that_phase's_crystal_and_the_gases_meV_per_cation": {"r²SCAN+rVV10": -182.9, "r²SCAN": -192.4, "PBEsol": -229.8, "LDA": -372.6, "one-shot HSE06": -135.4, "HSE06": -139.2}, "coverage": "9.01 × (H2O taken up) per nm²", "energy_of_the_change_from_the_bare_film_eV": {"for": "each (H2O taken up)", "r²SCAN+rVV10": -1.216, "r²SCAN": -1.08, "PBEsol": -1.095, "LDA": -1.456, "one-shot HSE06": -0.928, "HSE06": -0.933, "methods_agree_on_the_sign": "yes"}}, "r²SCAN+rVV10_stress": {"about": "The film's stress beyond its crystal's, as the mean of its two faces. It's positive where a face would shrink, and x is along the cell's first axis.", "surface_stress_N_per_m": {"xx": 1.24, "yy": 1.62, "xy": 0.04}}, "levels_eV": {"the_top's_vacuum_over_the_bottom's": {"r²SCAN+rVV10": -0.05, "r²SCAN": -0.05, "PBEsol": -0.04, "LDA": -0.04, "HSE06": -0.06}, "about_the_edges": "Against the vacuum beside each face. The film's own edges are its last filled and first empty levels, wherever in the film they lie. The crystal's edges are those of the bulk, placed by the mean potential at the middle layers' cations, so they leave out surface states and confinement.", "the_film's_own_edges": {"r²SCAN+rVV10": {"top": {"ionisation_energy": 5.61, "electron_affinity": 1.25}, "bottom": {"ionisation_energy": 5.66, "electron_affinity": 1.29}, "gap": 4.36}, "one-shot HSE06": {"top": {"ionisation_energy": 6.35, "electron_affinity": 0.8}, "bottom": {"ionisation_energy": 6.4, "electron_affinity": 0.85}, "gap": 5.55}, "HSE06": {"top": {"ionisation_energy": 6.32, "electron_affinity": 0.86}, "bottom": {"ionisation_energy": 6.38, "electron_affinity": 0.92}, "gap": 5.46}}, "the_crystal's_edges": {"r²SCAN+rVV10": {"top": {"ionisation_energy": 5.59, "electron_affinity": 1.44}, "bottom": {"ionisation_energy": 5.64, "electron_affinity": 1.49}, "gap": 4.15}, "one-shot HSE06": {"top": {"ionisation_energy": 6.32, "electron_affinity": 1.01}, "bottom": {"ionisation_energy": 6.37, "electron_affinity": 1.05}, "gap": 5.31}, "HSE06": {"top": {"ionisation_energy": 6.29, "electron_affinity": 1.07}, "bottom": {"ionisation_energy": 6.34, "electron_affinity": 1.12}, "gap": 5.22}}, "change_in_the_crystal's_ionisation_energy_from_the_bare_film_as_the_faces'_mean": {"r²SCAN+rVV10": -1.54, "one-shot HSE06": -1.54, "HSE06": -1.54, "methods_agree_on_the_sign": "yes"}}, "r²SCAN+rVV10_structure": {"about": "Coordinations are Hoppe's effective ones, with their weighted bond lengths. An anion's charge is Bader's, with its hydrogens'. A face's anions are those down to 1.2 Å under its outer layer of cations.", "space_group_within_0.05_A": "P1", "its_cut_leaves_two_like_faces": true, "the_crystal": {"coordination": 6.7, "bond_A": 2.143, "bader_charge_e": 2.68, "anions": ["4 O on 3 cations at 2.10 Å, -1.31 e", "4 O on 4 cations at 2.21 Å, -1.36 e"]}, "layers_of_cations_from_the_top": {"coordination": [6.7, 6.8, 6.7], "bond_A": [2.151, 2.143, 2.152], "bader_charge_e": [2.68, 2.68, 2.68]}, "spacings_between_them_A": [3.159, 3.156], "their_changes_from_the_crystal's_percent": [0.0, -0.1], "each_face's_anions_and_any_foreign_ones_inside": {"top": ["5 O on 3 cations at 2.13 Å, -1.32 e", "2 O on 4 cations at 2.20 Å, -1.36 e", "1 OH on 1 cation at 2.17 Å, -0.69 e", "1 OH on 2 cations at 2.21 Å, -0.71 e", "1 OH2 on 0 cations, -0.02 e", "2 OH2 on 1 cation at 2.37 Å, -0.00 e"], "bottom": ["4 O on 3 cations at 2.14 Å, -1.32 e", "2 O on 4 cations at 2.20 Å, -1.36 e", "1 OH on 1 cation at 2.17 Å, -0.70 e", "1 OH on 2 cations at 2.19 Å, -0.70 e", "1 OH2 on 0 cations, -0.01 e", "2 OH2 on 1 cation at 2.35 Å, +0.00 e"]}, "cell_A": [[6.76, 0.0, 0.0], [3.255, 6.566, 0.0], [0.0, 0.0, 28.7]], "fractional_positions": {"H": "0.3785 0.2774 0.7554; 0.5588 0.4246 0.7102; 0.2581 0.3873 0.7093; 0.8986 0.9737 0.7025; 0.0487 0.7392 0.6979; 0.9211 0.5102 0.6938; 0.5404 0.6319 0.6904; 0.3900 0.0490 0.6823; 0.9453 0.5910 0.3200; 0.7879 0.9851 0.3153; 0.5333 0.1039 0.3106; 0.2605 0.9919 0.3059; 0.4393 0.5947 0.3046; 0.1848 0.2893 0.2902; 0.2269 0.5889 0.2834; 0.0521 0.3991 0.2446", "O": "0.4065 0.2903 0.7230; 0.0531 0.8761 0.7006; 0.6426 0.4881 0.6942; 0.0428 0.5359 0.6833; 0.4092 0.9456 0.6593; 0.7543 0.0904 0.6382; 0.3145 0.6108 0.6290; 0.0055 0.2556 0.6214; 0.7289 0.6320 0.6075; 0.4034 0.2727 0.5873; 0.9615 0.8044 0.5805; 0.3204 0.9265 0.5698; 0.6996 0.3379 0.5446; 0.0601 0.4551 0.5317; 0.6195 0.9769 0.5245; 0.3017 0.6251 0.5083; 0.0238 0.0014 0.4949; 0.7066 0.6489 0.4787; 0.2646 0.1718 0.4713; 0.6256 0.2914 0.4575; 0.0110 0.6917 0.4340; 0.3642 0.8209 0.4228; 0.9244 0.3507 0.4148; 0.6000 0.9940 0.3994; 0.3237 0.3671 0.3800; 0.0170 0.0107 0.3726; 0.5725 0.5386 0.3640; 0.9128 0.6889 0.3452; 0.3022 0.0898 0.3197; 0.6708 0.1235 0.3120; 0.2814 0.6774 0.2992; 0.1106 0.4244 0.2730", "Zr": "0.1149 0.9440 0.6243; 0.6403 0.3927 0.6140; 0.0863 0.4945 0.6086; 0.6095 0.9418 0.5991; 0.4205 0.3146 0.5130; 0.9469 0.7614 0.5039; 0.3786 0.8651 0.4996; 0.9056 0.3121 0.4893; 0.7164 0.6843 0.4043; 0.2435 0.1303 0.3941; 0.6893 0.2313 0.3876; 0.2096 0.6823 0.3800"}}, "notes_on_the_results": {"doubts": ["Some of its molecules are on no cation, and can turn at little cost, so its levels and the vacuum's step are those of just one of many nearly tied arrangements."]}, "run_times": ["a crystal's r²SCAN+rVV10 relaxation in VASP, with steps from PET-MAD (12 atoms): 274 s on 16 vCPUs (AMD EPYC).", "a search of the faces with the learned potential PET-MAD, 5 runs (36 to 60 atoms): 150 to 511 s each on 16 vCPUs (AMD EPYC, Intel Xeon).", "a film's r²SCAN+rVV10 relaxation in VASP, with steps from PET-MAD, 8 runs (36 to 60 atoms): 400 to 744 s each on 16 vCPUs (AMD EPYC, Intel Xeon).", "relaxations with the learned potential PET-MAD, 4 runs (36 to 60 atoms): 34 to 58 s each on 8 vCPUs (AMD EPYC, Intel Xeon).", "a film's single points in VASP, in r²SCAN+rVV10, r²SCAN, PBEsol and the LDA, with Bader's charges by critic2, 2 runs (36 to 60 atoms): 456 to 833 s each on 16 vCPUs (AMD EPYC, Intel Xeon).", "a film's one-shot HSE06 single point in VASP, after one in r²SCAN+rVV10, 2 runs (36 to 60 atoms): 477 to 845 s each on 16 vCPUs (Intel Xeon).", "a film's HSE06 single point in VASP, after one in r²SCAN+rVV10, 2 runs (36 to 60 atoms): 2,587 to 3,706 s each on 32 vCPUs (AMD EPYC).", "a crystal's single points in VASP, in r²SCAN+rVV10, r²SCAN, PBEsol and the LDA, with Bader's charges by critic2 (12 atoms): 253 s on 8 vCPUs (AMD EPYC).", "a crystal's one-shot HSE06 single point in VASP, after one in r²SCAN+rVV10, 2 runs (12 atoms): 197 to 276 s each on 8 vCPUs (AMD EPYC).", "a crystal's HSE06 single point in VASP, after one in r²SCAN+rVV10, 2 runs (12 atoms): 1,028 to 1,148 s each on 32 vCPUs (AMD EPYC).", "a crystal's single points in VASP, in r²SCAN+rVV10, r²SCAN, PBEsol and the LDA, with Bader's charges by critic2 (12 atoms): 179 s on 16 vCPUs (AMD EPYC).", "a molecule's r²SCAN+rVV10 relaxation in VASP, and its single points in the other functionals (3 atoms): 457 s on 16 vCPUs (AMD EPYC)."]}